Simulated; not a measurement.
{"material": "amorphous In₆₇Sn₂₈Zn₅ oxide", "family": "amorphous oxide semiconductors", "design": {"base": "In", "second": "Zn", "second_percent": 5, "third": "Sn", "third_percent": 28, "fourth": null, "fourth_percent": 0}, "nominal_atomic_percent": {"In": 25.62, "O": 61.76, "Sn": 10.71, "Zn": 1.91}, "method": "The learned potential PET-MAD-S 1.6 cooled 6 melts of about 102 atoms (starting temperature 3500 to 4300 K) at 84 to 260 K/ps, with its pressure corrected to DFT's, to 45% of their starting temperature, and then to 300 K in a few ps. r²SCAN+rVV10 then relaxed each glass's atoms and volume at 0 K. Springs kept the hot anions from pairing. So fast a quench leaves more disorder than a real glass has, and the composition may really crystallise or unmix. VASP then calculated the cells in r²SCAN+rVV10 at one k-point, without spin. A cell counts as relaxed if no force is over 0.15 eV/Å. A learned potential proposes how the ions follow a strain or a field, and directions in which it slides are pinned. That can leave one cell's modulus a fifth too high. The moduli are Voigt's averages, an upper bound. Neighbours are counted within 1.32 times the cation's usual distance to its three nearest anions, and their means are over the cations. The mean bond length averages each kind of bond's median. The formation energy is from the elements' crystals and molecules, whose runs had their own cutoff and k-meshes, with no correction. The electrons' responses are plain r²SCAN's. ε∞ is from our DFT code, by perturbation theory on a 3×3×3 mesh, with the cells as VASP had relaxed them. The ions' part of κ is VASP's, with Born charges from a finite field at one k-point. The spectrum is VASP's, of independent electrons on a 3×3×3 mesh, with the empty bands raised by HSE06's shift. Tauc's line is fitted where α is 30,000 to 200,000 per cm, and no gap is given where it ends well below the cells' lowest transitions. The index is at 633 nm, from our DFT code's ε∞, with that spectrum's dispersion.", "check_against_measurements": {"summary": "Against measurements on dense films and bulk glasses of oxides and oxynitrides, this method's mean error, and its root-mean-square error in a change, were: density 1% low and 5% (45 cases); Young's modulus 18% low and 21% (29 cases); index 1% high and 3% (34 cases); dielectric constant κ 3% low and 37% (76 cases); Tauc gap 13% low and 23% (31 cases, and 1 with no value). Over amorphous materials of all sorts, they were 1% high and 2% for 50 bond lengths, and 1% high and 13% for 53 coordination numbers. No formation energy or thermal conductivity was compared. Those cases had ε∞ from VASP's finite field at one k-point, so the index and κ with our DFT code's ε∞ haven't been compared with measurements.", "properties": {"density": {"bar": "met", "least_change_taken_as_resolved": "12%"}, "Young's modulus": {"bar": "missed, with an error in a change of 21% (23% among films), against a bar of 11% and 64% for predicting no change", "least_change_taken_as_resolved": "26%"}, "refractive index": {"bar": "missed, with an error in a change of 4.1% among films, against a bar of 3.5% and 19% for predicting no change", "least_change_taken_as_resolved": "7%"}, "dielectric constant κ": {"bar": "missed, with an error in a change of 37% (45% among films), against a bar of 15% and 90% for predicting no change", "least_change_taken_as_resolved": "57%"}, "mean bond length": {"bar": "missed, with an error in a change of 2.7% among films, against a bar of 2% and 22% for predicting no change", "least_change_taken_as_resolved": "4%"}, "mean coordination number": {"bar": "missed, with an error in a change of 13% (15% among films), against a bar of 10% and 69% for predicting no change", "least_change_taken_as_resolved": "17%"}}}, "density_g_per_cm3": {"mean": 6.703, "standard_error": 0.046, "cells": 6}, "youngs_modulus_gpa": {"mean": 105.234, "standard_error": 1.072, "cells": 6}, "refractive_index": {"mean": 2.185, "standard_error": 0.011, "cells": 4}, "static_dielectric_constant": {"mean": 16.903, "standard_error": 0.403, "cells": 4}, "mean_coordination": {"mean": 5.652, "standard_error": 0.029, "cells": 6}, "mean_bond_length_angstrom": {"mean": 2.126, "standard_error": 0.003, "cells": 6}, "formation_energy_ev_per_atom": {"mean": -1.758, "standard_error": 0.004, "cells": 6}, "reuss_lower_bound_on_youngs_modulus_gpa": 82.958, "neighbours": {"In": {"O": {"number": 5.718, "median_distance_angstrom": 2.161}}, "O": {"In": {"number": 2.372, "median_distance_angstrom": 2.161}, "Sn": {"number": 0.987, "median_distance_angstrom": 2.056}, "Zn": {"number": 0.144, "median_distance_angstrom": 2.017}}, "Sn": {"O": {"number": 5.708, "median_distance_angstrom": 2.056}}, "Zn": {"O": {"number": 4.5, "median_distance_angstrom": 2.017}}}, "notes_on_the_results": {"remarks": ["4 of the 6 melts showed Bragg peaks at first, and ended amorphous only when cooled again, faster.", "HSE06's highest filled and lowest empty levels at Γ, which may be a defect's, lie 2.04, 2.14, 2.09, 2.07 eV apart in the cells. It puts the six levels on each side of the gap 1.09 eV further apart, on average, than r²SCAN does.", "No Tauc gap is given, since the fitted line ends below the cells' lowest transitions.", "The cells' own indices are 2.190, 2.209, 2.154, 2.188, and those cells' mean density is 6.689 g/cm³."]}, "run_times": ["r²SCAN response to a field in our DFT code, 4 runs (102 atoms): 29 to 43 s each on one H100."]}